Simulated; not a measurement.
{"formula": "NaV2AsO8", "space_group": "C2/m", "property": "Bader charges", "method": {"name": "r²SCAN, with Bader's analysis of the density", "program": "our DFT code", "known_error": "In our tests on over 100 crystals, our DFT code's and VASP's mean charges of an element differed by 0.01 e in the median, and by about 0.3 e at most, in perchlorates, where our DFT code's match a calculation with all the electrons."}, "notes": ["Sites are numbered by element in the order of the structure's list, and are given only where an element's atoms differ by 0.05 e or more.", "A Bader charge is not an oxidation state: in a salt it's usually smaller, and in an alloy it also counts how the atoms share the space.", "Our own script averages the atoms' charges, and gives any maximum of the density on a bond between two like atoms of a non-metal or metalloid to those atoms.", "The remaining notes are on the crystal's structure and ground state.", "In a chromate or an alkali metal's vanadate, the gap in r²SCAN can be too wide, as four were by 15 to 23% in our tests."], "structure": {"cell": {"a": 8.372, "b": 5.484, "c": 6.744, "beta": 89.41}, "sites": [["Na", "2a", 0, 0, 0], ["V", "4i", 0.3628, 0, 0.2828], ["As", "2c", 0, 0, 0.5], ["O", "4i", 0.2156, 0, 0.4615], ["O", "4i", 0.2902, 0, 0.0644], ["O", "8j", 0.0205, 0.2304, 0.6929]], "relaxed_in": "r²SCAN", "starting_structure": "a calculated one from the Alexandria database"}, "values": {"mean_charges_e": {"Na": 0.91, "V": 2.28, "As": 2.98, "O": -1.05}, "charges_of_unlike_sites_e": {"O1": -1.06, "O2": -0.85, "O3": -1.15}, "mean_basin_volumes_Å3": {"Na": 8.8, "V": 7.7, "As": 5.7, "O": 15.6}}, "ground_state": {"method": "r²SCAN", "program": "our DFT code", "energy_above_hull_meV_per_atom": 15, "magnetic_order": "none"}, "run_times": {"this_property": ["Our DFT code, r²SCAN single point with Bader charges (12 atoms, 240 k-points): 24 s on 4 vCPUs (Intel Xeon)."]}}